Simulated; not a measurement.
{"formula": "Sr2CaRh2", "space_group": "Immm", "property": "plasma frequency and Fermi velocity", "method": {"name": "r²SCAN", "program": "The DFT code and BoltzTraP2 26.3.1", "known_error": "In our tests on 28 metals, its plasma frequencies missed the measured ones by 13% in the median and were mostly too high, most of all in the magnets Fe and FeSn, at 1.7 and 2.6 times the measured."}, "notes": ["BoltzTraP2 interpolated the bands from 250 irreducible k-points. The sums over the Fermi surface are at 300 K, without spin–orbit coupling. The plasma frequency is Drude's, unscreened. All electrons are taken to have one mean free path λ, which isn't calculated. Correlations that make electrons heavier are left out."], "structure": {"cell": {"a": 4.45, "b": 6.36, "c": 9.431}, "sites": [["Sr", "4i", 0, 0, 0.3042], ["Ca", "2b", 0, 0.5, 0.5], ["Rh", "4g", 0, 0.2931, 0]], "relaxed_in": "r²SCAN", "starting_structure": "a calculated one from the Alexandria database"}, "values": {"plasma_frequency_eV": 3.27, "rms_fermi_velocity_1e5_m_per_s": 5.04, "resistivity_times_mean_free_path_1e-16_ohm_m2": 24.9, "lowest_plasma_frequency_eV": 2.79, "highest_plasma_frequency_eV": 3.91, "resistivity_times_mean_free_path_along_best_axis_1e-16_ohm_m2": 19.3, "resistivity_times_mean_free_path_along_worst_axis_1e-16_ohm_m2": 30.4}, "ground_state": {"method": "r²SCAN", "program": "dft", "energy_above_hull_meV_per_atom": 59, "magnetic_order": "none"}, "notes_on_the_results": {"notes": ["The plasma frequency is 3.91 eV along b, 3.00 along c and 2.79 along a, with a root mean square of 3.27. On their own k-mesh, these sums have 0.43 states per eV and atom at the Fermi level.", "The resistivity times λ is 19.3 × 10⁻¹⁶ Ω m² along b, 28.0 along c and 30.4 along a, with a harmonic mean of 24.9."]}, "run_times": {"this_property": ["r²SCAN single point with band energies, 2 runs (5 atoms, 360 k-points): 18 s (bands at 102 k-points) and 25 s (bands at 250 k-points) on 4 vCPUs (AMD EPYC).", "r²SCAN single point with band energies (5 atoms, 360 k-points, bands at 320 k-points): 16 s on 16 vCPUs (AMD EPYC).", "BoltzTraP2, band interpolation and Boltzmann transport, 2 runs (5 atoms, 4 bands): 4 s (250 irreducible k-points) and 6 s (102 irreducible k-points) on 4 vCPUs (AMD EPYC).", "Together these used 7.8 vCPU-minutes."]}}